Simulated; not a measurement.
{"series": "Loss of X from Si(NH2)X3 as a radical, in the gas", "what_changes": "the ligand X", "about": "These values are gathered from the members' own records, and the series may have further members that aren't given here. A pair of members is compared in the methods that have both. The methods disagree on it if two put it in opposite orders, each by more than any stated margin, and it's otherwise too close to tell if one is within that margin. Signs are counted likewise. A percentage is null where the mean size is within the margin. Agreement between methods doesn't show that they're right.", "quantities": [{"quantity": "the reaction's enthalpy at 298 K, in kJ/mol", "methods_and_checks": ["Single points, in Gaussian bases, on PBE0-D3(BJ) structures, with shared vibrational and spin–orbit terms. CCSD(T) is in a triple-zeta basis, with MP2's correction to quadruple zeta. A member may never have been made. The check that follows covers only the members that are marked as within it. On 36 measured main-group bond enthalpies (nearly all to H, halogens or alkyls, and none of them to Ga or In), ωB97M-V is off by a mean of 10 kJ/mol (3.1%), and passes the marks that were set beforehand."], "members": [{"member": "SiH3(NH2) (X = H)", "note": "It's within the check.", "ωB97M-V": 381.2, "PBE0-D3(BJ)": 358.1, "r²SCAN-D4": 358.5, "ωB97M(2)": 381.4, "CCSD(T)": 380.0}, {"member": "SiMe3(NH2) (X = Me)", "note": "It's within the check.", "ωB97M-V": 390.4, "PBE0-D3(BJ)": 367.3, "r²SCAN-D4": 350.6, "ωB97M(2)": 388.5, "CCSD(T)": 380.1}, {"member": "SiF3(NH2) (X = F)", "note": "It's within the check.", "ωB97M-V": 683.5, "PBE0-D3(BJ)": 655.0, "r²SCAN-D4": 663.5, "ωB97M(2)": 678.7, "CCSD(T)": 686.9}, {"member": "SiCl3(NH2) (X = Cl)", "note": "It's within the check.", "ωB97M-V": 471.0, "PBE0-D3(BJ)": 451.9, "r²SCAN-D4": 449.5, "ωB97M(2)": 466.4, "CCSD(T)": 460.1}, {"member": "Si(NH2)(NMe2)3 (X = NMe2, dimethylamido)", "ωB97M-V": 421.2, "PBE0-D3(BJ)": 390.4, "r²SCAN-D4": 373.9, "ωB97M(2)": 420.7, "CCSD(T)": 417.6}, {"member": "Si(NH2)(OMe)3 (X = OMe, methoxo)", "ωB97M-V": 515.9, "PBE0-D3(BJ)": 482.1, "r²SCAN-D4": 476.8, "ωB97M(2)": 515.8, "CCSD(T)": 520.5}], "agreement": {"margin": 4.0, "all methods": {"on_each_member's_sign": {"agree": 6, "disagree": 0}, "on_each_pair's_order": {"agree": 14, "disagree": 1}}, "PBE0-D3(BJ) against ωB97M-V": {"on_each_member's_sign": {"agree": 6, "disagree": 0}, "on_each_pair's_order": {"agree": 15, "disagree": 0}, "mean_difference": -26.4, "mean_absolute_difference_as_percent_of_the_mean_size": 5.5, "mean_absolute_difference_in_changes_between_members_as_percent_of_their_mean_size": 5.3}, "r²SCAN-D4 against ωB97M-V": {"on_each_member's_sign": {"agree": 6, "disagree": 0}, "on_each_pair's_order": {"agree": 14, "disagree": 1}, "mean_difference": -31.7, "mean_absolute_difference_as_percent_of_the_mean_size": 6.6, "mean_absolute_difference_in_changes_between_members_as_percent_of_their_mean_size": 10.7}, "ωB97M(2) against ωB97M-V": {"on_each_member's_sign": {"agree": 6, "disagree": 0}, "on_each_pair's_order": {"agree": 15, "disagree": 0}, "mean_difference": -1.95, "mean_absolute_difference_as_percent_of_the_mean_size": 0.4, "mean_absolute_difference_in_changes_between_members_as_percent_of_their_mean_size": 2.1}, "CCSD(T) against ωB97M-V": {"on_each_member's_sign": {"agree": 6, "disagree": 0}, "on_each_pair's_order": {"agree": 14, "disagree": 0, "too_close_to_tell": 1}, "mean_difference": -3.0, "mean_absolute_difference_as_percent_of_the_mean_size": 1.2, "mean_absolute_difference_in_changes_between_members_as_percent_of_their_mean_size": 6.2}}}, {"quantity": "the length of the bond that breaks, in Å", "methods_and_checks": ["Relaxed in PBE0-D3(BJ), in the DFT code. On 33 measured gas-phase bond lengths, PBE0-D3(BJ) is off by a mean of 0.009 Å (0.5%), and passes the marks that were set beforehand."], "members": [{"member": "SiH3(NH2) (X = H)", "PBE0-D3(BJ)": 1.493}, {"member": "SiMe3(NH2) (X = Me)", "PBE0-D3(BJ)": 1.877}, {"member": "SiF3(NH2) (X = F)", "PBE0-D3(BJ)": 1.578}, {"member": "SiCl3(NH2) (X = Cl)", "PBE0-D3(BJ)": 2.043}, {"member": "Si(NH2)(NMe2)3 (X = NMe2, dimethylamido)", "PBE0-D3(BJ)": 1.721}, {"member": "Si(NH2)(OMe)3 (X = OMe, methoxo)", "PBE0-D3(BJ)": 1.634}]}]}